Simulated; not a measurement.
{"fragment": "SiH4", "formula": "SiH4", "covered_by": "I*, 7 in the cell, or 5.6 a nm²", "face": "tetragonal MoSi₂(112)", "about": "Part of a network of reactions for the thermal atomic layer deposition of MoSi2 on itself. The slab was cut from the crystal at rev-vdW-DF2's lattice (a = 3.215, c = 7.867 Å), and is 8.3 Å thick, with its lowest 57% of atoms held and Si outermost. In rev-vdW-DF2 it had the lowest surface energy of 19 endings of 9 low-index faces that aren't polar, each in its smallest cell, at chemical potentials midway between those of the film's equilibria with its two neighbouring solids. In rev-vdW-DF2's tests of this slab with Cl, CO and an adatom, a finer k-mesh than the energies' moved an energy of adsorption by up to 0.02 eV (1.8%), a wider cell (where the site was the same) by 0.03 eV (2.3%), and more held layers by 0.09 eV (7.4%), where the percentages are of those energies' mean size. Its outer atoms shift off their symmetric places, in patterns that lie within 0.02 eV a cell of one another. The film is taken to be this form of the crystal, though it may grow in another, or be amorphous.", "method": "Plane-wave PAW DFT in our DFT code. rev-vdW-DF2 made the structures and vibrations, from starts that learned potentials proposed, and r²SCAN+rVV10, optB88-vdW and RPBE are single points on those structures. optB88-vdW is close kin to rev-vdW-DF2, so their agreement shows little. RPBE has no dispersion, so it binds large fragments too weakly, to the slab and to each other. A star marks what is adsorbed. Energies are electronic, with no zero-point energy unless they say so. PET-MAD ran with D3 dispersion. The slab is Mo24Si60, with its lowest 48 atoms held, in a cell of 1.24 nm² by 27.5 Å, with a dipole correction. Its k-mesh is 2×2 shifted for structures and 3×3 for energies, which are extrapolated from a Gaussian smearing of 0.2 eV. Each energy had a search for lower electronic states. rev-vdW-DF2's also tested for a magnet, and the other methods have spin only where it found one. In a bond or a structure the slab's atoms are marked (s) and the layer's (l), and z is from the slab's highest atom under the layer alone. Atoms count as bonded within 1.22 times the sum of their covalent radii plus 0.1 Å, and hollows of different stacking aren't told apart. Wavenumbers are with the slab held still, so by the reduced mass the stretch of a bond to one of its atoms is too low, by up to about half where that atom is much the lighter. The layer is held still too, so the stretch of a heavy atom's bond to one of its light atoms can be several times too low. The layer's copies are spectators, and whatever the equation names is added to them. Every structure has that same count, which stay whole on the slab but are arranged anew, and its energy is taken against the layer alone, as its own search arranged it, which needn't be the lowest way. What is added can squeeze the spectators into the rest of a small cell, which can cost more than on a wide face at this coverage. Only a metal atom that is added, bare or in a complex, may bond to spectators, and not if one of its ligands is their like. Any other bond to one counts as another species, and so as another step. Whether such a layer would form, or last at a process's temperature, isn't tested here.", "the_layer_alone_in_rev-vdW-DF2": {"copies_by_their_bonds": {"I to 1 Si": 6, "I to 1 Mo and 2 Si": 1}, "it_rebuilds_the_face": "It moves atoms of the slab by up to about 1.0 Å."}, "known_errors": ["Against 9 binding energies of H, O and small molecules on Ru, Rh and Ir, derived from measurements, the mean absolute error was 0.33 eV (29% of the mean size) in rev-vdW-DF2, 0.49 (43%) in r²SCAN+rVV10, 0.33 (29%) in optB88-vdW and 0.29 (25%) in RPBE. In rev-vdW-DF2, all of them were too strong. RPBE's error is mostly that of NH₃ and two alkanes, which it binds too weakly or not at all. In rev-vdW-DF2, 7 differences between them of over 0.2 eV (0.61 on average) were 25% off, and 100% had the right sign. So rev-vdW-DF2 missed our pass mark (0.2 eV and 25%, with differences under 50% off and 85% right in sign). Trends between faces are barely tested. No measured case had a halogen, a precursor or a large ligand, or was on Mo or a compound.", "That check is of clean faces. Among spectators only two values were checked, water's binding among O on Ru and CO's barrier to burning among O on Rh (with 0.44 of a layer, against the measured 0.5), and the mean absolute error was 0.18 eV (20% of the mean size) in rev-vdW-DF2, 0.33 (37%) in r²SCAN+rVV10, 0.18 (21%) in optB88-vdW and 0.27 (30%) in RPBE. These are too few for a pass.", "A lower arrangement may exist. A fragment that is no step's reactant has seldom had such a start.", "Of 161 random states and tops on covered faces, a search twice as long from another seed found one lower by over 0.1 eV for 29 (18%), by 1.12 eV at most, and only a higher one for 25. It found one for 1 of the 2 that had none.", "In 14 random cases with no spin in the narrower cells, VASP's r²SCAN+rVV10 gave the saddles' heights over their two ends within 0.008 eV of this program's on average (1.0% of their mean size), and 0.04 eV at worst."], "search": "The learned potential PET-MAD relaxed 112 starts, and then 64 changes to the lowest. The starts brought the free molecule down onto the layer or into a hole in it, or took its poses from the clean face, so a lower form may lie behind a barrier. Some were set aside, as one of the slab's atoms left its site (10 starts). Another learned potential relaxed the lowest again. DFT relaxed 6 of the proposed structures.", "reaction": "SiH4(g) → SiH4*", "its_energy_eV": {"covered": {"rev-vdW-DF2": -0.22, "r²SCAN+rVV10": -0.26, "optB88-vdW": -0.3, "RPBE": 0.25, "range": "0.55 eV, 214% of their mean size (0.08 eV without RPBE)", "signs": "differ, but only by RPBE's"}, "clean": {"rev-vdW-DF2": -0.23, "r²SCAN+rVV10": -0.22, "optB88-vdW": -0.28, "RPBE": 0.1}}, "rise_from_the_clean_face_eV": {"rev-vdW-DF2": 0.0, "r²SCAN+rVV10": -0.04, "optB88-vdW": -0.03, "RPBE": 0.14, "range": "0.18 eV, of values near zero (0.04 eV without RPBE)", "signs": "differ, but only by RPBE's"}, "in_rev-vdW-DF2": {"bonded": "it lies clear of the slab", "bonded_on_the_clean_face": "no bond to the slab", "bonds_to_the_slab_Å": "none, and the nearest contact is 3.88 Å", "own_bonds_Å": {"Si1–H2": 1.49, "Si1–H3": 1.49, "Si1–H4": 1.49, "Si1–H5": 1.49}, "bader_charge_e": -0.03, "bader_charges_e": {"Si1": 2.62, "H2": -0.66, "H3": -0.66, "H4": -0.66, "H5": -0.66}, "work_function_eV": {"the_layer_alone": 5.22, "with_it": 5.25}, "wavenumbers_cm-1": "52 63 73 149 197 257 865 877 887 931 944 2154 2165 2169 2180", "to_the_nearest_spectators_Å": ["Si1–I(l) 3.86", "Si1–I(l) 3.90", "Si1–I(l) 4.15"], "structure_Å": "Si1 0.00 0.00 4.10; H2 -0.88 -1.19 4.32; H3 0.21 0.19 2.64; H4 1.31 -0.23 4.77; H5 -0.66 1.21 4.68; I(l) 2.03 -2.79 2.36; I(l) -3.23 1.20 2.28; I(l) 0.80 3.61 2.21"}, "notes_on_the_results": {"doubts": ["SiH4*, with the layer, moves an atom of the slab by about 0.98 Å, so it doesn't simply lie on the face as that was cut."]}, "run_times": ["a search for a fragment's layers with the learned potential PET-MAD (102 atoms): 2,400 s on 16 vCPUs (AMD EPYC).", "anneals by molecular dynamics, and relaxations with a learned potential, and not DFT (91 atoms): 99 s on one shared H100.", "relaxations with a learned potential, and not DFT, 2 runs (91 to 96 atoms): 2 s each on one shared H100.", "rev-vdW-DF2 relaxation of a slab in our DFT code, 11 runs (91 to 96 atoms): 82 to 396 s each on 16 vCPUs (AMD EPYC, Intel Xeon).", "rev-vdW-DF2 single point on a slab in our DFT code, with a search for lower electronic states, 4 runs (91 to 96 atoms): 32 to 467 s each on 16 vCPUs (AMD EPYC, Intel Xeon).", "a search for a fragment's poses with the learned potential PET-MAD (89 atoms): 135 s on 16 vCPUs (AMD EPYC).", "a search for a fragment's poses among spectators with the learned potential PET-MAD (96 atoms): 632 s on 16 vCPUs (Intel Xeon).", "r²SCAN+rVV10 single point on a slab in our DFT code, with a search for lower electronic states, 2 runs (91 to 96 atoms): 144 to 152 s each on 16 vCPUs (AMD EPYC).", "optB88-vdW single point on a slab in our DFT code, with a search for lower electronic states, 2 runs (91 to 96 atoms): 65 to 70 s each on 16 vCPUs (AMD EPYC, Intel Xeon).", "RPBE single point on a slab in our DFT code, with a search for lower electronic states, 2 runs (91 to 96 atoms): 80 to 124 s each on 16 vCPUs (Intel Xeon).", "rev-vdW-DF2 force constants of an adsorbate by finite differences in our DFT code (96 atoms): 580 s on 16 vCPUs (AMD EPYC)."]}